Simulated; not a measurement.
{"formula": "RbAc2NpO6(O2)", "space_group": "P2/m", "property": "spin–orbit splittings at the band edges", "method": {"name": "r²SCAN with spin–orbit coupling", "program": "dft", "known_error": "In our tests on 11 semiconductors with no atom heavier than tellurium, r²SCAN's split-off energies were typically 5% under the measured ones (in Carrier and Wei, arXiv:cond-mat/0403409), while its gaps are usually too narrow, and its spin splittings have had only one test against measurement (Sakano et al., arXiv:1205.3005)."}, "notes": ["The bands, and so the gap, were made self-consistent with spin–orbit coupling, with no atom moved.", "The crystal has an inversion, which with time reversal keeps every level twofold, so no band's spins are split.", "Coordinates of k are in the reciprocal axes of the conventional cell.", "The remaining notes are on the crystal's structure and ground state.", "Where empty 5f levels set the gap, that in r²SCAN can be far narrower than a hybrid functional's, and we haven't tested it against measurement."], "values": {"r²SCAN_gap_without_the_coupling_eV": 0.68, "r²SCAN_gap_with_the_coupling_eV": 0.6, "valence_top_at": "zone-boundary point k = (0.5, 0, 0)", "conduction_bottom_at": "zone-boundary point k = (0.5, 0.5, −0.5)", "valence_spin_splitting_meV": 0, "valence_spin_splitting_coefficient_α_eV_Å": 0, "conduction_spin_splitting_meV": 0, "conduction_spin_splitting_coefficient_α_eV_Å": 0}, "structure": {"cell": {"a": 4.262, "b": 8.734, "c": 5.53, "beta": 97.37}, "sites": [["Rb", "1a", 0, 0, 0], ["Ac", "2l", 0.5, 0.2779, 0.5], ["Np", "1b", 0, 0.5, 0], ["O", "2m", 0.4308, 0, 0.6185], ["O", "2n", 0.424, 0.5, 0.2168], ["O", "4o", 0.0509, 0.3199, 0.7716]], "relaxed_in": "r²SCAN", "starting_structure": "a calculated one from the Alexandria database"}, "ground_state": {"method": "r²SCAN", "program": "dft", "energy_above_hull_meV_per_atom": 81, "magnetic_order": "none"}, "notes_on_the_results": {"notes": ["Without the coupling, neither edge is a threefold level that lies clear of the other bands, so no split-off energy is given."]}, "run_times": {"this_property": ["r²SCAN+SOC single point with band energies (12 atoms, 84 k-points, with a search for the band edges over many further k-points): 3.4 min on 16 vCPUs (Intel Xeon)."]}}